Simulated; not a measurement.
{"formula": "MgZn2In", "space_group": "P4/mmm", "property": "electric field gradients and quadrupole couplings", "method": {"name": "r²SCAN", "program": "dft", "known_error": "In our tests on 74 crystals, 83 quadrupole couplings of various elements lay typically 10% from the measured ones, and within 25% four times in five, though small ones can be far off."}, "notes": ["The gradients are for atoms at rest. Vzz is the tensor's principal value of largest size. A coupling is the size of eQVzz/h, for the isotope's tabulated quadrupole moment Q (Stone, IAEA, INDC(NDS)-0833, 2021).", "Spin–orbit coupling is left out, which can move the gradients at and beside In. In our tests it moved some heavy elements' by next to nothing, and Bi's in Bi₂Se₃ by over half."], "caution": "Some of these results are doubtful; see the notes after them.", "structure": {"cell": {"a": 4.229, "c": 4.104}, "sites": [["Mg", "1a", 0, 0, 0], ["Zn", "2e", 0, 0.5, 0.5], ["In", "1c", 0.5, 0.5, 0]], "relaxed_in": "r²SCAN", "starting_structure": "a calculated one from the Alexandria database"}, "values": {"sites": {"Mg": {"Vzz_1e21_V_per_m2": -0.07, "asymmetry": 0.0, "isotope": "25Mg", "quadrupole_coupling_size_MHz": 0.356, "highest_NQR_line_MHz": 0.107}, "Zn": {"Vzz_1e21_V_per_m2": -0.38, "asymmetry": 0.55, "isotope": "67Zn", "quadrupole_coupling_size_MHz": 1.13, "highest_NQR_line_MHz": 0.321}, "In": {"Vzz_1e21_V_per_m2": 3.46, "asymmetry": 0.0, "Vzz_axis": "along c", "isotope": "115In", "quadrupole_coupling_size_MHz": 64.6, "highest_NQR_line_MHz": 10.8}}}, "ground_state": {"method": "r²SCAN", "program": "dft", "energy_above_hull_meV_per_atom": 115, "magnetic_order": "none"}, "notes_on_the_results": {"notes": ["By Löwdin's projections, In's p orbital along the axis of Vzz holds 1.04 electrons, and the two across it 1.14 each on average. These counts move charge from anions to cations, so they compare only between sites with like neighbours, and to about 0.03 electron. In our tests an imbalance of under 0.2 electron followed the gradient poorly.", "At Mg and Zn, a coarser mesh of k-points may change the gradient by up to a quarter, or by 0.04 × 10²¹ V/m² where it is small.", "The remaining notes are on the crystal's structure and ground state.", "The crystal's relaxation began in space group Pmmm with 4 atoms in the primitive cell, and ended within 0.03 Å of the higher symmetry of space group P4/mmm."]}, "run_times": {"this_property": ["r²SCAN single point with electric field gradients (4 atoms, 13,718 k-points): 18 s on 16 vCPUs (Intel Xeon).", "r²SCAN single point with electric field gradients (4 atoms, 5,200 k-points): 27 s on 4 vCPUs (Intel Xeon).", "r²SCAN single point (4 atoms, 2,816 k-points): 23 s on 4 vCPUs (Intel Xeon).", "Together these used 8.1 vCPU-minutes."]}}